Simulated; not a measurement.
{"formula": "Cu2AlBS4", "space_group": "I-4", "property": "point defect", "of": {"defect": "F on S's site"}, "method": {"name": "r²SCAN supercell at one k-point, searched from several starting structures in PBEsol, corrected for its size, and set against HSE06's band edges", "program": "VASP 6.6.1, with our DFT code for the band edges and the permittivity, and pydefect 0.10.1 for the correction", "known_error": "Twenty donors' levels were 0.15 eV from measured ones on average, but the seven deeper than 0.1 eV were 0.4 off and the worst 1.4; formation energies were 0.5 eV off for Schottky and Frenkel pairs, nearly all in halides, and a like calculation of neutral oxygen vacancies was 0.8 eV off."}, "notes": ["F₂ is taken as no richer than at 1000 K and 1 bar, and all else is at 0 K.", "The remaining notes are on the crystal's structure and ground state.", "r²SCAN puts Cu's and Ag's filled d levels too high, so such a compound's gap is typically 0.6 to 1.1 eV too narrow, and can close."], "caution": "Some of these results are doubtful; see the notes after them.", "values": {"host_band_gap_eV": 3.0, "stable_charges": null, "transition_levels": [{"charges": "+1/0", "above_valence_band_eV": null, "below_conduction_band_eV": null}, {"charges": "0/-1", "above_valence_band_eV": null, "below_conduction_band_eV": null}], "formation_energy_with_fermi_level_at_valence_band_top_eV": {"+1": 0.7, "0": null, "-1": 4.91, "-2": 8.19, "-3": 11.4}, "formation_energy_with_fermi_level_in_mid_gap_eV": null, "growth_for_these_energies": {"favours_the_defect": "most", "chemical_potentials_from_elements_at_0_K_eV": {"F": -4.36, "S": -0.74}, "in_equilibrium_with": ["the phases into which the crystal would decompose, in its place", "elemental Cu", "solid CuAlS₂ from the Materials Project", "solid CuBS₂ from the Materials Project", "solid AlF₃ from the Materials Project", "solid CuB₄S₂ from our own calculations"]}, "unpaired_electrons": {"+1": 0, "0": 1, "-1": 0}}, "structure": {"cell": {"a": 5.122, "c": 9.85}, "sites": [["Cu", "2a", 0, 0, 0], ["Cu", "2c", 0, 0.5, 0.25], ["Al", "2b", 0, 0, 0.5], ["B", "2d", 0, 0.5, 0.75], ["S", "8g", 0.2192, 0.2794, 0.6362]], "relaxed_in": "r²SCAN", "starting_structure": "a calculated one, made by putting other elements into a structure from the Materials Project or the Crystallography Open Database and relaxing it with the learned potential PET-OMat"}, "ground_state": {"method": "r²SCAN", "program": "our DFT code", "energy_above_hull_meV_per_atom": 12, "magnetic_order": "none"}, "notes_on_the_results": {"notes": ["Charges from +1 to −3 were calculated, in a supercell of 48 atoms whose images lie 9.5 Å apart. There, at one mean-value k-point, away from Γ, VASP relaxed 19 defect structures with PBEsol, and then, with r²SCAN, the best at each charge that the defect held. A relaxation stops, often at its first step in the second functional, once it is predicted to gain under 4 meV more in the first or 8 meV in the second, and that gain is counted. One that runs out of steps may have up to 50 meV left. The size correction (after Kumagai and Oba) uses a static permittivity of 8.5.", "Aligned by the mean electrostatic potential, HSE06's valence-band top lies 0.76 eV below r²SCAN's, and its conduction-band bottom 0.08 eV above r²SCAN's, whose gap is 2.16 eV with the supercell's settings. Unless it is said below, a deep level stays put while those edges move, so its depth changes by that edge's shift.", "The charges' crossing (+1/−1) lies 2.11 eV above the valence-band top.", "At a charge of +1, it has 1 Al at 1.68 Å, where S had 1 B at 1.95 Å, 1 Al at 2.26 Å and 2 Cu at 2.27 to 2.32 Å (of which 2 Cu are now 2.85 Å away and 1 B is now 2.91 Å away), and lies 0.6 Å off the site. At a charge of −1, it has 1 B at 1.41 Å and 1 Al at 2.27 Å, where S had 1 B at 1.95 Å, 1 Al at 2.26 Å and 2 Cu at 2.27 to 2.32 Å (of which 2 Cu are now 2.58 to 2.82 Å away), and lies 0.9 Å off the site, and one Cu atom has moved 0.9 Å off its site. At a charge of 0 the defect has the localised electron. 43% of its orbital is on one B, with 15% in all on two Cu nearby. The B's 3 bonds to S, of 1.84 Å, lengthen by between 0.01 and 0.03 Å. Farther out, one F at 2.91 Å moves most, by 0.19 Å.", "At a charge of −3 it or the atoms near it can rearrange, but the best such structure that was found misses being stable by 0.48 eV where it comes nearest: it has 1 B at 1.41 Å and 1 Al at 2.16 Å, where S had 1 B at 1.95 Å, 1 Al at 2.26 Å and 2 Cu at 2.27 to 2.32 Å (of which 2 Cu are now 2.76 to 2.86 Å away), and lies 0.9 Å off the site, and one Cu atom has moved 1.4 Å towards the defect's site.", "These energies put the crystal 12 meV per atom above its competing phases of other formulas, which is within the functional's error, so it is taken as level with them, which narrows the chemical potentials' range or fixes them.", "The following capture's numbers are only for information, and aren't settled, since the energy of one of its two charges isn't. At a charge of 0 the defect can capture a hole from the valence-band top, which frees 1.97 eV. The atoms then move, by 1.9 amu^½ Å in mass-weighted distance, and give 0.23 eV to phonons, so the emission peaks at 1.75 eV. Of that relaxation, 0.08 eV is the correction for the cell's size, mostly for the ions' polarisation beyond it. The motion and its forces are only those within the cell. By the forces that set off that motion, the phonons' mean energy is 50 meV, and so the Huang–Rhys factor is 4.6. That makes the band 0.25 eV wide at half its height in the cold, and 0.29 eV at 300 K. The two states' parabolas cross 3.3 eV up, which is the classical barrier to capture without light. Any error in HSE06's gap passes into these energies.", "At a charge of 0 the electron is loosely trapped. In our tests such ones came out up to 1.1 eV deeper than in HSE06, so that charge's energy and levels aren't settled. That charge may be the lowest in mid-gap, so the energy there isn't settled.", "These numbers aren't settled, and are only for information. The charges that came out stable are +1, 0 and −1. With the Fermi level at the valence-band top, the formation energy came out at 2.68 eV at a charge of 0. A localised carrier's energy is from an orbital of the distorted cell without it, and moves with its band edge from r²SCAN to HSE06. Counted from the valence-band top, the runs put the level (+1/0) at 1.98 eV and the level (0/−1) at 2.24 eV. In mid-gap the formation energy came out at 2.21 eV.", "The size correction reaches 2.2 eV, so the energy at a charge of −3 is less sure. Only the nearest neighbours are listed, so longer bonds may be left out. HSE06 often makes so wide a gap too narrow, by a few tenths of an eV or, in the widest, by over 2 eV, so levels may lie further from one edge or both than is given, and one just inside the true gap may be missed. The edges' error also passes into the formation energies of charged states, and of those with a shallow or localised carrier."]}, "run_times": {"this_property": ["Our DFT code, r²SCAN single point (8 atoms, 75 k-points): 6 s on 4 vCPUs (AMD EPYC).", "Our DFT code, HSE06 single point with band energies (8 atoms, 75 k-points, bands at 4 k-points): 32 s on 16 vCPUs (AMD EPYC).", "Our DFT code, r²SCAN single point with band energies (8 atoms, 128 k-points, bands at 4 k-points): 6 s on 4 vCPUs (AMD EPYC).", "Our DFT code, r²SCAN DFPT Γ-point phonons, permittivity and Born charges with their ground state (8 atoms, 128 k-points, further k-points of its own for the field's response): 17 s on 16 vCPUs (AMD EPYC).", "pydefect, finite-size charge corrections, 27 runs: 2 to 3 s each on 4 vCPUs (AMD EPYC), summing to 66 s.", "Its runs, timed or not, include those on the perfect crystal, and any on an element, but not those behind its hull of competing phases."]}}